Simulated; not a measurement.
{"material": "β-Al₁.₅Ga₀.₅O₃/β-Al₀.₇₅Ga₁.₂₅O₃ on β-Al₀.₂₅Ga₁.₇₅O₃(010)", "family": "junctions of β-Ga₂O₃'s alloys", "design": {"substrate": "beta-Al0.25Ga1.75O3", "face": "010", "first": "beta-Al1.5Ga0.5O3", "second": "beta-Al0.75Ga1.25O3"}, "junction": "β-Al₁.₅Ga₀.₅O₃/β-Al₀.₇₅Ga₁.₂₅O₃ on β-Al₀.₂₅Ga₁.₇₅O₃(010)", "structure": "β-gallia", "substrate": "β-Al₀.₂₅Ga₁.₇₅O₃", "face": "(010)", "method": {"program": "dft", "version": "0.2.0 for most permittivities and relaxations of superlattices", "settings": "PAW at 520 eV. Each layer is relaxed in r²SCAN as a strained bulk crystal. Its band edges are those of a dielectric-dependent hybrid, which is PBE0 with its share of exact exchange set once to the inverse of the layer's electronic permittivity in r²SCAN. r²SCAN adds the shifts from a finer k-mesh and from spin–orbit coupling. The potentials at the atoms of an r²SCAN superlattice line up the two layers, whose middles are held while the interfaces relax, and the barriers are the mean of its two interfaces'."}, "check_against_measurements": {"summary": "The barrier for electrons was compared with 10 measured junctions of β-(Al,Ga)₂O₃ on β-Ga₂O₃ (Bhuiyan et al., 2020, 2021 and 2023; Wakabayashi et al., 2018), each a valence offset from photoemission plus measured gaps, with up to 52% Al, which was rounded to eighths. Its mean error was 0.07 eV in a value and 0.12 eV in a change between two junctions, but nine of the ten come from one laboratory and are uncertain by 0.15 to 0.2 eV, and four are on (100), which isn't offered here since its calculated value depends by up to 0.2 eV on where the alloy's cell is cut. The barrier for holes, on which the type of alignment rests, failed its check, and the face's effect, alloys with In or more Al, other substrates and the gaps are unchecked.", "properties": {"barrier for electrons": {"bar": "met", "least_change_taken_as_resolved": "0.2 eV"}}, "failed": {"barrier for holes": "an error in a change of 0.133 eV, against a bar of 0.06 and 0.125 for predicting no change"}}, "warnings": "An alloy is one small ordered cell, the interfaces are undoped, and the atoms don't vibrate. Whether a layer could be grown, or would relax its strain, separate or take another structure, is untested.", "definitions": "The barrier for electrons is the second layer's conduction edge less the first's, and that for holes is the first's valence edge less the second's. Of the four methods, the last is the result, and the only one that the check against measurements speaks of. The substrate only sets the lattice in the plane. Strain is positive under tension, against a lattice that in an alloy is interpolated linearly between calculated ones.", "barriers_from_the_first_layer_into_the_second_eV": {"r²SCAN": {"electrons": -0.653, "holes": 0.059}, "HSE06": {"electrons": -0.611, "holes": 0.037}, "dielectric-dependent hybrid": {"electrons": -0.709, "holes": -0.149}, "that hybrid with spin–orbit coupling": {"electrons": -0.708, "holes": -0.149}}, "calculated_alignment": "straddling (type I)", "layers": [{"material": "β-Al₁.₅Ga₀.₅O₃", "is_an_ordered_model_of_an_alloy": true, "strains_along_the_cell_vectors_in_the_plane_percent": [2.08, 2.34], "principal_strains_in_the_plane_percent": [2.05, 2.44], "strain_along_the_growth_percent": -1.37, "mean_bonds_A": {"Al–O": 1.946, "Al–O in tetrahedra": 1.787, "Ga–O in tetrahedra": 1.853}, "electronic_permittivity_r2scan": 3.18, "share_of_exact_exchange": 0.314, "orbitals_of_the_edges_r2scan": {"valence": {"O 2p": 0.979, "Al 3p": 0.01}, "conduction": {"O 2s": 0.286, "O 2p": 0.089, "Al 3s": 0.258, "Al 3p": 0.017, "Ga 4s": 0.337, "Ga 4p": 0.013}}, "gap_eV": {"r²SCAN": 4.162, "HSE06": 5.287, "dielectric-dependent hybrid": 6.705, "that hybrid with spin–orbit coupling": 6.705}, "structure_before_relaxing_A": {"symbols": ["O", "O", "O", "O", "O", "O", "O", "O", "O", "O", "O", "O", "Al", "Al", "Al", "Al", "Al", "Al", "Ga", "Ga"], "cell": [[5.785, 0.0, 0.0], [-2.9179, 11.843862, 0.0], [0.0, 0.0, 2.90308]], "positions": [[0.154896, 1.954237, 0.0], [2.752158, 2.048988, 0.0], [0.039466, 5.874555, 0.0], [2.827633, 5.969306, 0.0], [0.114941, 9.794874, 0.0], [2.712203, 9.889625, 0.0], [4.286583, 0.047375, 1.45154], [1.573892, 3.872943, 1.45154], [4.171153, 3.967694, 1.45154], [-1.304054, 7.876168, 1.45154], [1.293208, 7.970919, 1.45154], [-1.419484, 11.796486, 1.45154], [2.976424, 4.026913, 0.0], [-0.109324, 7.816949, 0.0], [1.349626, 1.895018, 1.45154], [1.517474, 9.948844, 1.45154], [4.336464, 1.065948, 0.0], [-1.469364, 10.777914, 0.0], [-0.010414, 4.855983, 1.45154], [2.877514, 6.987878, 1.45154]]}, "structure_after_relaxing_A": {"symbols": ["O", "O", "O", "O", "O", "O", "O", "O", "O", "O", "O", "O", "Al", "Al", "Al", "Al", "Al", "Al", "Ga", "Ga"], "cell": [[5.785, 0.0, 0.0], [-2.9179, 11.843862, 0.0], [0.0, 0.0, 2.901603]], "positions": [[0.175002, 1.84251, 0.0], [2.777699, 2.022814, 0.0], [0.048805, 5.952082, -0.0], [2.818295, 5.89178, 0.0], [0.089401, 9.821048, -0.0], [2.692097, 10.001352, -0.0], [4.277835, 0.074882, 1.450801], [1.574826, 3.801081, 1.450801], [4.132755, 3.970047, 1.450801], [-1.265655, 7.873815, 1.450801], [1.292273, 8.04278, 1.450801], [-1.410736, 11.768979, 1.450801], [2.936151, 3.99845, 0.0], [-0.069051, 7.845412, -0.0], [1.380597, 1.820543, 1.450801], [1.486503, 10.023319, 1.450801], [4.346785, 1.074094, -0.0], [-1.479686, 10.769768, 0.0], [-0.017285, 4.833594, 1.450801], [2.884384, 7.010268, 1.450801]]}}, {"material": "β-Al₀.₇₅Ga₁.₂₅O₃", "is_an_ordered_model_of_an_alloy": true, "strains_along_the_cell_vectors_in_the_plane_percent": [0.82, 0.93], "principal_strains_in_the_plane_percent": [0.81, 0.96], "strain_along_the_growth_percent": -1.03, "mean_bonds_A": {"Al–O": 1.939, "Ga–O": 1.992, "Ga–O in tetrahedra": 1.847}, "electronic_permittivity_r2scan": 3.46, "share_of_exact_exchange": 0.289, "orbitals_of_the_edges_r2scan": {"valence": {"O 2p": 0.985, "Ga 4p": 0.005}, "conduction": {"O 2s": 0.304, "O 2p": 0.053, "Al 3s": 0.129, "Ga 4s": 0.495, "Ga 4p": 0.016}}, "gap_eV": {"r²SCAN": 3.568, "HSE06": 4.713, "dielectric-dependent hybrid": 5.847, "that hybrid with spin–orbit coupling": 5.848}, "structure_before_relaxing_A": {"symbols": ["O", "O", "O", "O", "O", "O", "O", "O", "O", "O", "O", "O", "Al", "Al", "Al", "Ga", "Ga", "Ga", "Ga", "Ga"], "cell": [[5.785, 0.0, 0.0], [-2.9179, 11.843862, 0.0], [0.0, 0.0, 2.975213]], "positions": [[0.154896, 1.954237, 0.0], [2.752158, 2.048988, 0.0], [0.039466, 5.874555, 0.0], [2.827633, 5.969306, 0.0], [0.114941, 9.794874, 0.0], [2.712203, 9.889625, 0.0], [4.286583, 0.047375, 1.487607], [1.573892, 3.872943, 1.487607], [4.171153, 3.967694, 1.487607], [-1.304054, 7.876168, 1.487607], [1.293208, 7.970919, 1.487607], [-1.419484, 11.796486, 1.487607], [2.976424, 4.026913, 0.0], [-0.109324, 7.816949, 0.0], [1.349626, 1.895018, 1.487607], [1.517474, 9.948844, 1.487607], [4.336464, 1.065948, 0.0], [-1.469364, 10.777914, 0.0], [-0.010414, 4.855983, 1.487607], [2.877514, 6.987878, 1.487607]]}, "structure_after_relaxing_A": {"symbols": ["O", "O", "O", "O", "O", "O", "O", "O", "O", "O", "O", "O", "Al", "Al", "Al", "Ga", "Ga", "Ga", "Ga", "Ga"], "cell": [[5.785, 0.0, 0.0], [-2.9179, 11.843862, 0.0], [0.0, 0.0, 2.96015]], "positions": [[0.214861, 1.959592, -0.0], [2.740147, 2.099738, -0.0], [0.02911, 5.90892, -0.0], [2.821825, 5.890413, -0.0], [0.083096, 9.738866, -0.0], [2.730902, 9.892472, -0.0], [4.289339, 0.056645, 1.480075], [1.583098, 3.847667, 1.480075], [4.12092, 3.977496, 1.480075], [-1.268194, 7.814347, 1.480075], [1.261799, 7.938604, 1.480075], [-1.408638, 11.886371, 1.480075], [2.942292, 4.033036, -0.0], [-0.099669, 7.778063, -0.0], [1.387064, 1.915685, 1.480075], [1.494576, 9.956505, 1.480075], [4.355614, 1.136865, -0.0], [-1.458576, 10.804021, -0.0], [-0.027605, 4.828384, 1.480075], [2.879034, 6.974926, 1.480075]]}}], "superlattice": {"thicknesses_A": {"β-Al₀.₇₅Ga₁.₂₅O₃": 10.4, "β-Al₁.₅Ga₀.₅O₃": 10.2}, "atoms_held": [2, 5, 9, 12, 16, 19, 22, 25, 29, 32, 36, 39, 44, 47, 50, 53, 58, 61, 64, 67, 71, 74, 78, 81, 85, 88, 93, 96, 100, 103, 107, 110, 113, 116, 121, 124, 127, 130, 135, 138], "structure_before_relaxing_A": {"symbols": ["O", "O", "O", "O", "O", "O", "O", "O", "O", "O", "O", "O", "O", "O", "O", "O", "O", "O", "O", "O", "O", "O", "O", "O", "O", "O", "O", "O", "O", "O", "O", "O", "O", "O", "O", "O", "O", "O", "O", "O", "O", "O", "Al", "Al", "Al", "Al", "Al", "Al", "Al", "Al", "Al", "Al", "Ga", "Ga", "Ga", "Ga", "Ga", "Ga", "Ga", "Ga", "Ga", "Ga", "Ga", "Ga", "Ga", "Ga", "Ga", "Ga", "Ga", "Ga", "O", "O", "O", "O", "O", "O", "O", "O", "O", "O", "O", "O", "O", "O", "O", "O", "O", "O", "O", "O", "O", "O", "O", "O", "O", "O", "O", "O", "O", "O", "O", "O", "O", "O", "O", "O", "O", "O", "O", "O", "O", "O", "Al", "Al", "Al", "Al", "Al", "Al", "Al", "Al", "Al", "Al", "Al", "Al", "Al", "Al", "Al", "Al", "Al", "Al", "Al", "Al", "Al", "Ga", "Ga", "Ga", "Ga", "Ga", "Ga", "Ga"], "cell": [[5.785, 0.0, 0.0], [-2.9179, 11.843862, 0.0], [0.0, 0.0, 20.516136]], "positions": [[0.214861, 1.959592, 0.0], [0.214861, 1.959592, 2.96015], [0.214861, 1.959592, 5.9203], [0.214861, 1.959592, 8.88045], [2.740147, 2.099738, 2.96015], [2.740147, 2.099738, 5.9203], [2.740147, 2.099738, 8.88045], [0.02911, 5.90892, 0.0], [0.02911, 5.90892, 2.96015], [0.02911, 5.90892, 5.9203], [0.02911, 5.90892, 8.88045], [2.821825, 5.890413, 2.96015], [2.821825, 5.890413, 5.9203], [2.821825, 5.890413, 8.88045], [0.083096, 9.738866, 0.0], [0.083096, 9.738866, 2.96015], [0.083096, 9.738866, 5.9203], [0.083096, 9.738866, 8.88045], [2.730902, 9.892472, 2.96015], [2.730902, 9.892472, 5.9203], [2.730902, 9.892472, 8.88045], [4.289339, 0.056645, 1.480075], [4.289339, 0.056645, 4.440225], [4.289339, 0.056645, 7.400375], [1.583098, 3.847667, 1.480075], [1.583098, 3.847667, 4.440225], [1.583098, 3.847667, 7.400375], [1.583098, 3.847667, 10.360525], [4.12092, 3.977496, 1.480075], [4.12092, 3.977496, 4.440225], [4.12092, 3.977496, 7.400375], [-1.268194, 7.814347, 1.480075], [-1.268194, 7.814347, 4.440225], [-1.268194, 7.814347, 7.400375], [-1.268194, 7.814347, 10.360525], [1.261799, 7.938604, 1.480075], [1.261799, 7.938604, 4.440225], [1.261799, 7.938604, 7.400375], [1.509262, 0.042509, 1.480075], [1.509262, 0.042509, 4.440225], [1.509262, 0.042509, 7.400375], [1.509262, 0.042509, 10.360525], [2.942292, 4.033036, 0.0], [2.942292, 4.033036, 2.96015], [2.942292, 4.033036, 5.9203], [2.942292, 4.033036, 8.88045], [-0.099669, 7.778063, 2.96015], [-0.099669, 7.778063, 5.9203], [-0.099669, 7.778063, 8.88045], [1.387064, 1.915685, 1.480075], [1.387064, 1.915685, 4.440225], [1.387064, 1.915685, 7.400375], [1.494576, 9.956505, 1.480075], [1.494576, 9.956505, 4.440225], [1.494576, 9.956505, 7.400375], [1.494576, 9.956505, 10.360525], [4.355614, 1.136865, 0.0], [4.355614, 1.136865, 2.96015], [4.355614, 1.136865, 5.9203], [4.355614, 1.136865, 8.88045], [-1.458576, 10.804021, 2.96015], [-1.458576, 10.804021, 5.9203], [-1.458576, 10.804021, 8.88045], [-0.027605, 4.828384, 1.480075], [-0.027605, 4.828384, 4.440225], [-0.027605, 4.828384, 7.400375], [2.879034, 6.974926, 1.480075], [2.879034, 6.974926, 4.440225], [2.879034, 6.974926, 7.400375], [2.879034, 6.974926, 10.360525], [0.175002, 1.84251, 11.811327], [0.175002, 1.84251, 14.71293], [0.175002, 1.84251, 17.614533], [2.777699, 2.022814, 11.811327], [2.777699, 2.022814, 14.71293], [2.777699, 2.022814, 17.614533], [2.777699, 2.022814, 0.0], [0.048805, 5.952082, 11.811327], [0.048805, 5.952082, 14.71293], [0.048805, 5.952082, 17.614533], [2.818295, 5.89178, 11.811327], [2.818295, 5.89178, 14.71293], [2.818295, 5.89178, 17.614533], [2.818295, 5.89178, 0.0], [0.089401, 9.821048, 11.811327], [0.089401, 9.821048, 14.71293], [0.089401, 9.821048, 17.614533], [2.692097, 10.001352, 11.811327], [2.692097, 10.001352, 14.71293], [2.692097, 10.001352, 17.614533], [2.692097, 10.001352, 0.0], [4.277835, 0.074882, 10.360525], [4.277835, 0.074882, 13.262128], [4.277835, 0.074882, 16.163731], [4.277835, 0.074882, 19.065334], [1.574826, 3.801081, 13.262128], [1.574826, 3.801081, 16.163731], [1.574826, 3.801081, 19.065334], [4.132755, 3.970047, 10.360525], [4.132755, 3.970047, 13.262128], [4.132755, 3.970047, 16.163731], [4.132755, 3.970047, 19.065334], [-1.265655, 7.873815, 13.262128], [-1.265655, 7.873815, 16.163731], [-1.265655, 7.873815, 19.065334], [1.292273, 8.04278, 10.360525], [1.292273, 8.04278, 13.262128], [1.292273, 8.04278, 16.163731], [1.292273, 8.04278, 19.065334], [-1.410736, 11.768979, 13.262128], [-1.410736, 11.768979, 16.163731], [-1.410736, 11.768979, 19.065334], [2.936151, 3.99845, 11.811327], [2.936151, 3.99845, 14.71293], [2.936151, 3.99845, 17.614533], [-0.069051, 7.845412, 11.811327], [-0.069051, 7.845412, 14.71293], [-0.069051, 7.845412, 17.614533], [-0.069051, 7.845412, 0.0], [1.380597, 1.820543, 10.360525], [1.380597, 1.820543, 13.262128], [1.380597, 1.820543, 16.163731], [1.380597, 1.820543, 19.065334], [1.486503, 10.023319, 13.262128], [1.486503, 10.023319, 16.163731], [1.486503, 10.023319, 19.065334], [4.346785, 1.074094, 11.811327], [4.346785, 1.074094, 14.71293], [4.346785, 1.074094, 17.614533], [-1.479686, 10.769768, 11.811327], [-1.479686, 10.769768, 14.71293], [-1.479686, 10.769768, 17.614533], [-1.479686, 10.769768, 0.0], [-0.017285, 4.833594, 10.360525], [-0.017285, 4.833594, 13.262128], [-0.017285, 4.833594, 16.163731], [-0.017285, 4.833594, 19.065334], [2.884384, 7.010268, 13.262128], [2.884384, 7.010268, 16.163731], [2.884384, 7.010268, 19.065334]]}, "structure_after_relaxing_A": {"symbols": ["O", "O", "O", "O", "O", "O", "O", "O", "O", "O", "O", "O", "O", "O", "O", "O", "O", "O", "O", "O", "O", "O", "O", "O", "O", "O", "O", "O", "O", "O", "O", "O", "O", "O", "O", "O", "O", "O", "O", "O", "O", "O", "Al", "Al", "Al", "Al", "Al", "Al", "Al", "Al", "Al", "Al", "Ga", "Ga", "Ga", "Ga", "Ga", "Ga", "Ga", "Ga", "Ga", "Ga", "Ga", "Ga", "Ga", "Ga", "Ga", "Ga", "Ga", "Ga", "O", "O", "O", "O", "O", "O", "O", "O", "O", "O", "O", "O", "O", "O", "O", "O", "O", "O", "O", "O", "O", "O", "O", "O", "O", "O", "O", "O", "O", "O", "O", "O", "O", "O", "O", "O", "O", "O", "O", "O", "O", "O", "Al", "Al", "Al", "Al", "Al", "Al", "Al", "Al", "Al", "Al", "Al", "Al", "Al", "Al", "Al", "Al", "Al", "Al", "Al", "Al", "Al", "Ga", "Ga", "Ga", "Ga", "Ga", "Ga", "Ga"], "cell": [[5.785, 0.0, 0.0], [-2.9179, 11.843862, 0.0], [0.0, 0.0, 20.516136]], "positions": [[0.213585, 1.926494, 0.011563], [0.222772, 1.942207, 2.95715], [0.214861, 1.959592, 5.9203], [0.223648, 1.935859, 8.878408], [2.736993, 2.091424, 2.960364], [2.740147, 2.099738, 5.9203], [2.736488, 2.086647, 8.87172], [0.037877, 5.936044, 0.022513], [0.030924, 5.918906, 2.965051], [0.02911, 5.90892, 5.9203], [0.032366, 5.918331, 8.870087], [2.819281, 5.891305, 2.962239], [2.821825, 5.890413, 5.9203], [2.819415, 5.887888, 8.869144], [0.06234, 9.798075, -0.022813], [0.087356, 9.743217, 2.964618], [0.083096, 9.738866, 5.9203], [0.091736, 9.749168, 8.874172], [2.731517, 9.896617, 2.954871], [2.730902, 9.892472, 5.9203], [2.72605, 9.906993, 8.885106], [4.278945, 0.058678, 1.491444], [4.289339, 0.056645, 4.440225], [4.290212, 0.059317, 7.401497], [1.580559, 3.840555, 1.484399], [1.583098, 3.847667, 4.440225], [1.58205, 3.845419, 7.40063], [1.579322, 3.824675, 10.356928], [4.123826, 3.977875, 1.492733], [4.12092, 3.977496, 4.440225], [4.122481, 3.973319, 7.395483], [-1.269662, 7.839956, 1.490503], [-1.268194, 7.814347, 4.440225], [-1.269337, 7.820484, 7.395311], [-1.269959, 7.843035, 10.337961], [1.268865, 7.965314, 1.473735], [1.261799, 7.938604, 4.440225], [1.262779, 7.94086, 7.397429], [1.501517, -0.011507, 1.423975], [1.509262, 0.042509, 4.440225], [1.512078, 0.038029, 7.402297], [1.508417, -0.017138, 10.404758], [2.935548, 4.02384, 0.023147], [2.938626, 4.030224, 2.962181], [2.942292, 4.033036, 5.9203], [2.938657, 4.024119, 8.868851], [-0.098213, 7.793422, 2.968354], [-0.099669, 7.778063, 5.9203], [-0.092954, 7.793035, 8.867145], [1.39012, 1.882822, 1.478779], [1.387064, 1.915685, 4.440225], [1.389301, 1.908313, 7.399131], [1.507503, 9.974743, 1.459927], [1.494576, 9.956505, 4.440225], [1.494598, 9.962703, 7.400771], [1.502742, 9.992971, 10.373815], [4.351977, 1.109213, -0.004018], [4.356543, 1.138052, 2.964436], [4.355614, 1.136865, 5.9203], [4.356111, 1.134122, 8.884706], [-1.45496, 10.807224, 2.950398], [-1.458576, 10.804021, 5.9203], [-1.455033, 10.801981, 8.884602], [-0.02503, 4.834476, 1.489369], [-0.027605, 4.828384, 4.440225], [-0.028092, 4.828296, 7.396964], [2.882899, 6.985249, 1.492922], [2.879034, 6.974926, 4.440225], [2.879635, 6.978727, 7.394246], [2.883027, 6.984605, 10.336561], [0.174941, 1.878818, 11.813047], [0.175002, 1.84251, 14.71293], [0.173153, 1.852371, 17.616157], [2.781054, 2.045818, 11.806095], [2.777699, 2.022814, 14.71293], [2.779746, 2.029686, 17.621384], [2.737164, 2.077876, 0.018772], [0.039338, 5.934033, 11.802283], [0.048805, 5.952082, 14.71293], [0.046495, 5.947425, 17.618608], [2.820692, 5.887769, 11.804718], [2.818295, 5.89178, 14.71293], [2.81925, 5.895838, 17.618214], [2.818046, 5.895567, 0.019804], [0.066045, 9.799805, 11.84656], [0.089401, 9.821048, 14.71293], [0.084981, 9.814494, 17.614139], [2.730595, 9.978019, 11.871045], [2.692097, 10.001352, 14.71293], [2.697378, 9.991331, 17.605209], [2.727787, 9.981199, -0.049308], [4.286235, 0.09417, 10.391195], [4.280384, 0.079533, 13.258986], [4.277835, 0.074882, 16.163731], [4.275233, 0.041123, 19.02102], [1.576977, 3.805274, 13.267319], [1.574826, 3.801081, 16.163731], [1.57772, 3.821478, 19.058362], [4.126247, 3.97272, 10.3337], [4.13251, 3.968037, 13.259325], [4.132755, 3.970047, 16.163731], [4.128154, 3.974777, 19.079705], [-1.265656, 7.85624, 13.261726], [-1.265655, 7.873815, 16.163731], [-1.265728, 7.851282, 19.074418], [1.269924, 7.966521, 10.35417], [1.288853, 8.034139, 13.263651], [1.292273, 8.04278, 16.163731], [1.287856, 8.032349, 19.070684], [-1.405017, 11.786891, 13.273087], [-1.410736, 11.768979, 16.163731], [-1.41167, 11.792957, 19.064036], [2.940006, 4.009815, 11.802144], [2.936151, 3.99845, 14.71293], [2.935958, 4.009455, 17.620112], [-0.083497, 7.818893, 11.803286], [-0.069051, 7.845412, 14.71293], [-0.074842, 7.836781, 17.618804], [-0.088847, 7.820037, 0.021448], [1.385836, 1.872318, 10.360926], [1.381652, 1.835455, 13.265622], [1.380597, 1.820543, 16.163731], [1.386975, 1.848629, 19.059939], [1.483008, 10.015171, 13.277865], [1.486503, 10.023319, 16.163731], [1.484714, 9.998696, 19.048997], [4.351401, 1.10551, 11.825929], [4.346785, 1.074094, 14.71293], [4.347204, 1.081219, 17.605384], [-1.467656, 10.785748, 11.82783], [-1.479686, 10.769768, 14.71293], [-1.48032, 10.774224, 17.619123], [-1.468264, 10.790349, -0.003511], [-0.02259, 4.828449, 10.340475], [-0.017872, 4.831213, 13.262159], [-0.017285, 4.833594, 16.163731], [-0.021072, 4.834138, 19.076081], [2.880156, 7.006558, 13.25776], [2.884384, 7.010268, 16.163731], [2.879247, 7.006204, 19.077174]]}}, "run_times": ["r²SCAN relaxation of a strained layer in the DFT code, 2 runs (20 atoms): 22 to 31 s each on 16 vCPUs (AMD EPYC).", "r²SCAN bands and permittivity of a strained layer in the DFT code, 2 runs (20 atoms): 80 to 107 s each on 16 vCPUs (AMD EPYC).", "r²SCAN, HSE06, dielectric-dependent hybrid and spin–orbit levels of a strained layer in the DFT code, 2 runs (20 atoms): 81 to 101 s each on 16 vCPUs (AMD EPYC, Intel Xeon).", "r²SCAN relaxation of the superlattice (140 atoms): 94 s on 16 vCPUs (Intel Xeon)."]}